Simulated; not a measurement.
{"formula": "Sr2MnGe2O7", "space_group": "P-42_1m", "property": "surface energy and band edges", "of": {"face": "(1 0 0)", "termination": "half a plane of MnO, with O at 0.67 Å beneath it as cut"}, "method": {"name": "r²SCAN+U (U = 1.7 eV on Mn) on a slab", "program": "dft"}, "notes": ["The cut leaves half of one plane on each side, and a face that ends in a whole plane can have very different values.", "The cut breaks 11.3 Sr–O (2.58 to 2.85 Å), 4.5 Mn–O (2.03 Å) and 2.3 Ge–O (1.79 Å) bonds per nm², for the two new faces together.", "With a U, the d or f electrons at a face may have several states, and no other was sought.", "The slab is bare and stoichiometric. A learned potential (PET-OMat) chose its cut and starting positions, from which r²SCAN+U relaxed it, with its middle held.", "The remaining notes are on the crystal's structure and ground state.", "In our tests on oxides of divalent Mn or Ni, the gap in r²SCAN with a U was mostly too narrow, by up to 1.8 eV.", "r²SCAN+U can choose the wrong magnetic order, or give one to a crystal that really has none."], "caution": "Some of these results are doubtful; see the notes after them.", "values": {"surface_energy_J_per_m2": null, "ionisation_energy_eV": null, "electron_affinity_eV": null}, "structure": {"cell": {"a": 8.294, "c": 5.32}, "sites": [["Sr", "4e", 0.1661, 0.6661, 0.4939], ["Mn", "2a", 0, 0, 0], ["Ge", "4e", 0.359, 0.859, 0.0565], ["O", "2c", 0, 0.5, 0.8127], ["O", "4e", 0.3614, 0.8614, 0.7327], ["O", "8f", 0.0806, 0.1843, 0.7835]], "relaxed_in": "r²SCAN+U (U = 1.7 eV on Mn)", "starting_structure": "a calculated one from the Materials Project", "slab": {"atoms": 144, "thickness_A": 24.9, "surface_cell": {"a": 8.29, "b": 10.64, "gamma": 90.0}}}, "ground_state": {"method": "r²SCAN+U", "program": "dft", "energy_above_hull_meV_per_atom": 0, "magnetic_order": "antiferromagnetic"}, "notes_on_the_results": {"notes": ["More than 3.5 Å below the face, neighbouring atoms move 0.5 Å against each other as the slab relaxes, so it may no longer be a piece of this crystal. So its figures are unreliable, and none is given as a value."], "on_the_method": {"known_error": "None applies, since it gives no value."}}, "run_times": {"this_property": ["The learned potential PET-OMat, first guess at the structure, which DFT may not use (24 atoms): 8 s on 4 vCPUs (AMD EPYC).", "The learned potential PET-OMat, screening and relaxations of candidate slabs, 4 runs: from 3.2 min (at most 96 atoms, 1 face) to 10 min (at most 96 atoms, 10 faces) on 16 vCPUs, summing to 23 min.", "r²SCAN+U relaxation in a fixed cell, 10 runs (spin-polarised, cell with vacuum): from 2.5 min (72 atoms, 4 k-points, 6 steps) to 11 min (144 atoms, 4 k-points, 8 steps) on 16 vCPUs, summing to 51 min.", "r²SCAN+U single point, 18 runs (spin-polarised): from 19 s (48 atoms, 18 k-points) to 6.4 min (120 atoms, 9 k-points, cell with vacuum) on 16 vCPUs, summing to 38 min.", "r²SCAN+U single point, 2 runs (24 atoms, spin-polarised): 46 s (36 k-points) and 90 s (40 k-points) on 4 vCPUs (Intel Xeon).", "r²SCAN+U single point with band energies, 5 runs (spin-polarised, cell with vacuum): from 3.5 min (72 atoms, 8 k-points, bands at 22 k-points) to 11 min (72 atoms, 12 k-points, bands at 29 k-points) on 16 vCPUs, summing to 42 min.", "r²SCAN+U single point with band energies (24 atoms, 36 k-points, bands at 1 k-point, spin-polarised): 46 s on 4 vCPUs (Intel Xeon).", "HSE06 single point with band energies (24 atoms, 36 k-points, bands at 1 k-point, spin-polarised): 92 s on 16 vCPUs (AMD EPYC).", "HSE06 single point, 4 runs (spin-polarised, cell with vacuum): from 1.9 min (48 atoms, 6 k-points) to 18 min (96 atoms, 4 k-points) on 16 vCPUs, summing to 32 min.", "Together these used 50 vCPU-hours.", "These runs were for 5 cuts of its faces together."]}}